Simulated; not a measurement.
{"formula": "RuCuZn4", "space_group": "Cmmm", "property": "Bader charges", "method": {"name": "r²SCAN, with Bader's analysis of the density", "program": "our DFT code", "known_error": "In our tests on over 100 crystals, our DFT code's and VASP's mean charges of an element differed by 0.01 e in the median, and by about 0.3 e at most, in perchlorates, where our DFT code's match a calculation with all the electrons."}, "notes": ["A Bader charge is not an oxidation state: in a salt it's usually smaller, and in an alloy it also counts how the atoms share the space.", "Our own script averages the atoms' charges, and gives any maximum of the density on a bond between two like atoms of a non-metal or metalloid to those atoms.", "Electrons between the atoms, as in an electride, count as an atom's unless the density has a maximum there."], "values": {"mean_charges_e": {"Ru": -0.71, "Cu": -0.21, "Zn": 0.23}, "mean_basin_volumes_Å3": {"Ru": 18.9, "Cu": 13.6, "Zn": 16.1}}, "structure": {"cell": {"a": 5.39, "b": 8.547, "c": 4.207}, "sites": [["Ru", "2a", 0, 0, 0], ["Cu", "2b", 0.5, 0, 0], ["Zn", "4e", 0.25, 0.25, 0], ["Zn", "4h", 0.2485, 0, 0.5]], "relaxed_in": "r²SCAN", "starting_structure": "a calculated one from the Alexandria database"}, "ground_state": {"method": "r²SCAN", "program": "our DFT code", "energy_above_hull_meV_per_atom": 106, "magnetic_order": "none"}, "run_times": {"this_property": ["Our DFT code, r²SCAN single point with Bader charges (6 atoms, 864 k-points): 49 s on 4 vCPUs (Intel Xeon)."]}}